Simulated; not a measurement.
{"title": "First ligand exchange, on hydroxylated monoclinic HfO₂(-111), with 2.3 terminal OH and 2.3 bridging OH per nm²: MgCp₂ binds at O–H and loses Cp as CpH", "sort": "first ligand exchange", "process": "Steps of this sort occur in a precursor's half-cycle of atomic layer deposition. These molecules and this surface are one of many combinations that were calculated for comparison, and need not be a working process.", "equation": "O–H* + MgCp₂ → O–Mg(C₅H₅)* + CpH", "notation": "A star marks what is bound to the surface. Cp is cyclopentadienyl.", "surface": "hydroxylated monoclinic HfO₂(-111), with 2.3 terminal OH and 2.3 bridging OH per nm²", "molecules": ["MgCp₂, bis(cyclopentadienyl)magnesium", "CpH, cyclopentadiene"], "series": [{"series": "on several surfaces: MgCp₂ binds at X–H and loses Cp as CpH", "what_changes": "the surface", "here": "hydroxylated monoclinic HfO₂(-111), with 2.3 terminal OH and 2.3 bridging OH per nm²"}, {"series": "on hydroxylated monoclinic HfO₂(-111), with 2.3 terminal OH and 2.3 bridging OH per nm²: M(C₅H₅)₂ binds at O–H and loses Cp as CpH", "what_changes": "the central atom M", "here": "Mg"}, {"series": "on hydroxylated monoclinic HfO₂(-111), with 2.3 terminal OH and 2.3 bridging OH per nm²: MgL₂ binds at O–H and loses L as HL", "what_changes": "the ligand L", "here": "Cp"}, {"series": "on hydroxylated monoclinic HfO₂(-111), with 2.3 terminal OH and 2.3 bridging OH per nm²: MgCp₂ loses one Cp after another, the first as it arrives from the gas", "what_changes": "the number of ligands already lost", "here": 0}], "method": {"slab": "The slab was cut from the bulk crystal, with 3 trilayers, of which the lowest is held. Water was split on it, at places that were sought with the learned potential PET-MAD and ranked in r²SCAN+rVV10. Its back has the same ending, which is held too. The cell has r²SCAN+rVV10's own lattice constants. A terminal OH can lean over to bridge two Hf at almost no change of energy, so an adsorbate can move it. On the like face of ZrO₂ every OH is bridging. For this record DFT relaxed all but the 45 held atoms of the slab's 126 (Hf₃₆H₁₂O₇₈), in a periodic cell of 11.87 by 12.09 Å at 114° (1.31 nm²) that is 27.5 Å high. Any DFT that went into making the slab beforehand, as for its lattice constants, was done in our DFT code, another plane-wave PAW code.", "dft": "Plane-wave PAW DFT in VASP 6.6.1, with a cutoff of 500 eV, the Γ point alone, Gaussian smearing of 0.01 eV and a dipole correction. Each gas is one molecule in a box, at the same cutoff. The PAW datasets are VASP's C_GW_new, H_GW, Hf_sv_GW, Mg and O_GW_new, whose projectors are applied in real space on slabs. Structures were converged on r²SCAN+rVV10's own forces, to 0.03 eV/Å unless a doubt says otherwise, by our optimiser, in which a learned potential only chooses the next point. Each energy is then a single point from a fresh start, with its total moment held at a whole number. Where a closed shell on a slab had orbitals that polarise easily, or a narrow gap, a start with opposed moments was tried too, and a triplet if that won, if the gap was narrow or, in r²SCAN+rVV10, if one atom had filled and empty levels close together. A molecule with a small gap was tried at other total moments. Other methods began from r²SCAN+rVV10's moments, and on a slab kept an open shell's total. The lowest state is given, and that search can miss a lower one. The values in HSE06-D3(BJ), rev-vdW-DF2 and RPBE are such single points on r²SCAN+rVV10's structures, and not those methods' own minima or saddles. RPBE has no dispersion term, so can put a state that dispersion binds, as it does a large adsorbed molecule, far too high. Short launches in RPBE start each run, seed its spins, and print the charges of r²SCAN+rVV10's orbitals, which they then hold still. Their energies and forces, of which VASP can warn, aren't used.", "search": "Paths were searched with the potential PET-MAD (PET-MAD-S 1.6, learned from r²SCAN without spin), with D3(BJ) added. From 26 choices of reacting atoms it relaxed 208 poses with the bonds half made, tried to climb from 32 of them to saddles, and drove the bonds from 20 other starts, and found 33 paths, repeats included. The choices were of these sorts: at an OH bonded to one Hf, with that group's own hydrogen; at an OH bonded to two Hf, with that group's own hydrogen; at an OH bonded to two Hf, with the proton of a neighbour, an OH bonded to one Hf; at an OH bonded to one Hf, with the proton of a neighbour, an OH bonded to two Hf; at an O atom bonded to three Hf, with the proton of a neighbour, an OH bonded to two Hf; at an O atom bonded to three Hf, with the proton of a neighbour, an OH bonded to one Hf; at an OH bonded to one Hf, with that group's own hydrogen, from a start that also touches an O atom bonded to three Hf; at an OH bonded to two Hf, with that group's own hydrogen, from a start that also touches an OH bonded to one Hf; and 2 more. A second learned potential made 192 further searches for saddles and relaxed 200 poses of the adsorbed gas. The path that is given began as the second potential's proposal. 10 of the lowest paths were then tried in DFT. The record gives one that runs downhill from the gas if there is one, and otherwise the lowest, preferring those without side reactions. Each saddle has a negative curvature in DFT, and was followed down on both sides. A lower path, or another reaction altogether, may exist. Any barrier between the gas and the path's start wasn't searched for in DFT.", "zero_point_terms": "They are harmonic, from the vibrations of 18 atoms at and around the reacting bonds, with all the others held. Each is for r²SCAN+rVV10's own states, and needn't suit a method whose value is between others. None is given for a value whose free molecule isn't wholly among those atoms. DFT's are from central differences of 0.03 Å, which soften the turning of an X–H, so that a free H₂'s or HF's reads up to about 200i cm⁻¹. "}, "known_errors": ["This sort of step missed our check against measurements. Against 4 measured apparent activation energies, of silanes with silica's OH and of water with Al–CH₃, with zero-point terms added, r²SCAN+rVV10 was off by 0.27 eV on average (31% of their mean size), and too low in 2. On the same structures the error was 0.26 eV (30%) in HSE06-D3(BJ), 0.28 eV (33%) in rev-vdW-DF2, 0.48 eV (56%) in RPBE. Of 5 differences over 0.3 eV between those cases, r²SCAN+rVV10 had the right sign in 3, and was off by 0.45 eV (55%) on average. One reference was measured in supercritical CO₂, and one is our slope through two measured rates. No barrier of a metal precursor, or on a nitride, was checked. As a rough test of energies, one molecule's ligand exchanges in r²SCAN+rVV10 released this share of a whole cycle's measured heat, which includes the film's condensation: 72% for Al₂O₃. These checks, and any counts of repeated searches, are from calculations in our DFT code, another code. On our DFT code's structures for 81 cases, VASP's barriers and energies differed from that code's by a mean 0.016 eV in r²SCAN+rVV10 (1.4% of their mean size), by 0.009 eV or less in HSE06-D3(BJ) and RPBE (under 1%), and by 0.031 eV in rev-vdW-DF2 (3%). In the 38 quickest of 64 cases that were repeated whole, r²SCAN+rVV10's values differed by a median 0.013 eV (1%). But three of those searches ended with another path or site, and had values up to fourfold, or 1.5 eV, apart.", "In 97 random steps of this kind, searched with one potential, a second search with twice the tries found a path more than 0.1 eV lower, or one with no barrier, in 16, where barriers averaged 0.9 eV. Three slower ones hadn't ended, and neither search can find a mechanism that wasn't among its routes.", "In our DFT code, a finer k-mesh moved barriers and reaction energies by under 0.01 eV on average (under 1%), and by 0.17 eV at most.", "Energies are electronic ones, extrapolated to no smearing, with no zero-point, thermal or entropy terms and no spin–orbit coupling. They hold for this slab and coverage, and the slab's size wasn't varied for this case."], "doubts": ["Some of these results are doubtful; see the notes after them."], "reacting_bonds": {"site_and_mechanism": "at an OH bonded to two Hf, with the proton of a neighbour, an OH bonded to one Hf", "bonds_to_form": ["H124–C128", "Mg127–O115"], "bonds_to_break": ["O121–H124"], "bonds_free_to_break_or_stay": ["Mg127–C128", "Mg127–C129", "Mg127–C130", "Mg127–C131", "Mg127–C132"]}, "outcome": "One saddle was found on the path.", "values": [{"quantity": "barrier", "definition": "The energy of the saddle less that of the adsorbed complex. The path itself starts 0.73 eV above the latter, and no barrier between those two was calculated.", "eV": null, "withheld_because": ["In the adsorbed complex, Mg127–C128, Mg127–C129, Mg127–C132, Mg127–C138, Mg127–C139 and Mg127–C142 parted, so that isn't a state of the whole gas."]}, {"quantity": "saddle's energy from the gas", "definition": "The energy of the saddle less that of the reactants apart. It's negative where the saddle lies below the gas's level.", "eV": {"r²SCAN+rVV10": -1.06, "HSE06-D3(BJ)": -1.15, "rev-vdW-DF2": -0.91, "RPBE": 0.84}, "agreement": "The slab's 3 methods with dispersion agree on the sign, and span 0.24 eV, or 23% of r²SCAN+rVV10's value. RPBE, without dispersion, has the opposite sign to r²SCAN+rVV10."}, {"quantity": "reverse barrier", "definition": "The energy of the saddle less that of the path's end.", "eV": {"r²SCAN+rVV10": 0.94, "HSE06-D3(BJ)": 1.03, "rev-vdW-DF2": 0.89, "RPBE": 0.89}, "agreement": "The slab's 3 methods with dispersion span 0.14 eV, or 15% of r²SCAN+rVV10's value.", "zero_point_term_to_add_eV": {"r²SCAN+rVV10": -0.13}}, {"quantity": "largest rise", "definition": "Each method's own largest rise from one state to a later one, between the reactants and the products, among the states that it calculated. In r²SCAN+rVV10 it's from the adsorbed complex to the saddle.", "eV": null, "withheld_because": ["In the adsorbed complex, Mg127–C128, Mg127–C129, Mg127–C132, Mg127–C138, Mg127–C139 and Mg127–C142 parted, so that isn't a state of the whole gas."]}, {"quantity": "adsorption energy", "definition": "The energy of the adsorbed complex less that of the reactants apart. In that state a ligand has largely left its centre, so the gas isn't merely adsorbed. Only places near the reacting sites were searched.", "eV": null, "withheld_because": ["In the adsorbed complex, Mg127–C128, Mg127–C129, Mg127–C132, Mg127–C138, Mg127–C139 and Mg127–C142 parted, so that isn't a state of the whole gas."]}, {"quantity": "reaction energy", "definition": "The energy of the products apart less that of the reactants apart. It's negative where the step releases energy. The surface after was relaxed from this path's end, and may not be in its lowest form.", "eV": {"r²SCAN+rVV10": -1.27, "HSE06-D3(BJ)": -1.43, "rev-vdW-DF2": -1.21, "RPBE": -0.52}, "agreement": "The slab's 3 methods with dispersion agree on the sign, and span 0.22 eV, or 17% of r²SCAN+rVV10's value. RPBE, without dispersion, has the same sign as r²SCAN+rVV10."}, {"quantity": "reaction energy before anything leaves", "definition": "The energy of the path's end less that of the reactants apart.", "eV": {"r²SCAN+rVV10": -2.0, "HSE06-D3(BJ)": -2.18, "rev-vdW-DF2": -1.8, "RPBE": -0.05}, "agreement": "The slab's 3 methods with dispersion agree on the sign, and span 0.38 eV, or 19% of r²SCAN+rVV10's value. RPBE, without dispersion, has the same sign as r²SCAN+rVV10."}, {"quantity": "desorption energy of what leaves", "definition": "The energy of the products apart less that of the path's end. It includes the surface's relaxation afterwards, and no barrier to it was searched for.", "eV": {"r²SCAN+rVV10": 0.73, "HSE06-D3(BJ)": 0.75, "rev-vdW-DF2": 0.59, "RPBE": -0.47}, "agreement": "The slab's 3 methods with dispersion agree on the sign, and span 0.16 eV, or 22% of r²SCAN+rVV10's value. RPBE, without dispersion, has the opposite sign to r²SCAN+rVV10.", "zero_point_term_to_add_eV": {"r²SCAN+rVV10": -0.02}}], "rate_constants": {"about": "log₁₀ of rates in s⁻¹ over one saddle at one site, by harmonic transition-state theory. Each takes its method's energies, and r²SCAN+rVV10's quantum vibrations of the atoms that the zero-point terms cover, with those under 50 cm⁻¹ raised to that. The spread is that of the methods with dispersion. It isn't the whole error, since tunnelling, other paths, anharmonic motion and the other atoms' entropy are left out. None is given where a barrier is too low for the theory, or from a molecule that the method binds by under 3kT. They haven't been checked against measurements, and aren't rates of growth or etching.", "tables": [{"of": "Backwards from the path's end over the saddle. The molecule can desorb instead, so this doesn't rank gases by how readily they react.", "rates": [{"celsius": 100, "log10_per_second": {"r²SCAN+rVV10": 1.4, "HSE06-D3(BJ)": 0.2, "rev-vdW-DF2": 2.1, "RPBE": null}, "spread_in_decades": 1.9}, {"celsius": 200, "log10_per_second": {"r²SCAN+rVV10": 3.8, "HSE06-D3(BJ)": 2.8, "rev-vdW-DF2": 4.3, "RPBE": null}, "spread_in_decades": 1.5}, {"celsius": 300, "log10_per_second": {"r²SCAN+rVV10": 5.3, "HSE06-D3(BJ)": 4.5, "rev-vdW-DF2": 5.7, "RPBE": null}, "spread_in_decades": 1.2}, {"celsius": 400, "log10_per_second": {"r²SCAN+rVV10": 6.3, "HSE06-D3(BJ)": 5.7, "rev-vdW-DF2": 6.7, "RPBE": null}, "spread_in_decades": 1.0}]}]}, "notes": ["A separate search over sites and conformers found no product of this equation alone that lies more than 0.05 eV below this path's.", "HSE06-D3(BJ)'s exact exchange is on VASP's coarser grid (PRECFOCK = Fast). "], "states": {"about": "All of these are r²SCAN+rVV10's, unless a key names another method. An atom's number is its place in the cell, and a bonded neighbour is any atom within about 1.3 times the sum of the covalent radii, which at a saddle can be a mere contact. Energies count from the surface before the step, with any arriving gas far away. An imaginary wavenumber is from DFT's curvature along a direction that the optimiser's model gave, so its size is roughly a lower limit. Stiff vibrations are the harmonic ones above 1300 cm⁻¹, of the atoms around the reacting bonds alone. A slab's gap and edges are those of the whole thin slab at its k-points, surface states and underside included, so they aren't the material's own. Where a molecule has no bound empty level, its LUMO is a state of its box. The dipole is the whole cell's, and is positive where its positive end is on top. Bader's charges are from VASP's smooth valence density, in basins that critic2 found, and in tests lay up to 0.23 e from those of our DFT code (about 6% of Si's, and 10% of H's). Bader's charges are left out where their basins were doubtful, and on a slab with covalent bonds between like atoms, where their signs can mislead. Hirshfeld's are on another scale, and are usually several times smaller. ", "in_order": [{"state": "the surface before the step", "is": "a minimum", "lengths_Å": {"O121–H124": 0.96}, "stiff_vibrations_per_cm": [3113, 3812], "bonded_neighbours_Å": {"O115": "H118 1.00, Hf108 2.12, Hf92 2.16", "O121": "H124 0.96, Hf97 2.04", "H124": "O121 0.96"}, "bader_charges_e": {"O115": -1.34, "O121": -1.29, "H124": 0.61}, "hirshfeld_charges_e": {"O115": -0.37, "O121": -0.36, "H124": 0.14}, "gap_eV": {"r²SCAN+rVV10": 4.84, "HSE06-D3(BJ)": 5.93}, "band_edges_from_the_vacuum_eV": {"r²SCAN+rVV10": {"highest_filled": -7.02, "lowest_empty": -2.18}, "HSE06-D3(BJ)": {"highest_filled": -7.75, "lowest_empty": -1.82}}, "dipole_e_Å": 0.01}, {"state": "the arriving gas", "is": "a molecule of MgC₁₀H₁₀", "lengths_Å": {"Mg127–C128": 2.32, "Mg127–C129": 2.32, "Mg127–C130": 2.32, "Mg127–C131": 2.32, "Mg127–C132": 2.32}, "bonded_neighbours_Å": {"Mg127": "10 C at 2.32 to 2.32", "C128": "H133 1.08, C129 1.42, C132 1.42, Mg127 2.32", "C129": "H134 1.08, C130 1.42, C128 1.42, Mg127 2.32", "C130": "H135 1.08, C129 1.42, C131 1.42, Mg127 2.32", "C131": "H136 1.08, C130 1.42, C132 1.42, Mg127 2.32", "C132": "H137 1.08, C128 1.42, C131 1.42, Mg127 2.32"}, "hirshfeld_charges_e": {"Mg127": 0.47, "C128": -0.1, "C129": -0.1, "C130": -0.1, "C131": -0.1, "C132": -0.1}, "homo_lumo_gap_eV": {"r²SCAN+rVV10": 5.28, "HSE06-D3(BJ)": 5.42}}, {"state": "the adsorbed complex", "is": "a minimum off the path, which may lie at another site", "lengths_Å": {"Mg127–C128": 3.37, "Mg127–C129": 2.82, "Mg127–C130": 2.29, "Mg127–C131": 2.65, "Mg127–C132": 3.29, "Mg127–O122": 1.94, "Mg127–O116": 2.03}, "bonded_neighbours_Å": {"O116": "H119 0.97, Mg127 2.03, Hf91 2.22, Hf107 2.30", "O122": "H125 0.98, Mg127 1.94, Hf98 2.09", "Mg127": "O122 1.94, O116 2.03, C130 2.29, C140 2.34, C141 2.49, C131 2.65", "C128": "H133 1.09, C129 1.42, C132 1.43, Hf107 2.58", "C129": "H134 1.08, C130 1.40, C128 1.42", "C130": "H135 1.09, C129 1.40, C131 1.43, Mg127 2.29", "C131": "H136 1.08, C132 1.39, C130 1.43, Mg127 2.65", "C132": "H137 1.08, C131 1.39, C128 1.43"}, "hirshfeld_charges_e": {"O116": -0.32, "O122": -0.35, "Mg127": 0.47, "C128": -0.12, "C129": -0.05, "C130": -0.1, "C131": -0.07, "C132": -0.07}, "gap_eV": {"r²SCAN+rVV10": 3.25, "HSE06-D3(BJ)": 4.01}, "dipole_e_Å": -0.02, "other_bonds_since_the_reactants": "Hf101–C142, Hf107–C128, O116–Mg127 and O122–Mg127 formed, and Mg127–C138, Mg127–C139 and Mg127–C142 parted"}, {"state": "the path's start", "is": "a minimum", "energy_eV": -1.29, "lengths_Å": {"H124–C128": 2.2, "Mg127–O115": 1.9, "O121–H124": 1.01, "Mg127–C128": 3.66, "Mg127–C129": 3.23, "Mg127–C130": 2.4, "Mg127–C131": 2.43, "Mg127–C132": 3.24}, "other_bonds_since_the_reactants": "Hf100–C129, Hf108–C142, H118–O121 and O121–Mg127 formed, and O115–H118, Mg127–C138, Mg127–C141 and Mg127–C142 parted"}, {"state": "the saddle", "is": "a saddle", "energy_eV": -1.06, "lengths_Å": {"H124–C128": 1.42, "Mg127–O115": 1.91, "O121–H124": 1.26, "Mg127–C128": 3.33, "Mg127–C129": 3.06, "Mg127–C130": 2.49, "Mg127–C131": 2.53, "Mg127–C132": 3.09}, "angles_deg": {"O121–H124–C128": 167, "Mg127–C128–H124": 45, "C128–Mg127–O115": 133, "C129–Mg127–O115": 116, "C130–Mg127–O115": 121, "C131–Mg127–O115": 152, "C132–Mg127–O115": 158}, "imaginary_wavenumber_per_cm": 983, "bonded_neighbours_Å": {"O115": "Mg127 1.91, Hf92 2.03, Hf108 2.09", "O121": "H118 0.97, Mg127 2.09, Hf97 2.29", "H124": "none", "Mg127": "O115 1.91, O121 2.09, C140 2.32, C139 2.44, C130 2.49, C131 2.53", "C128": "H133 1.09, C129 1.43, C132 1.44", "C129": "H134 1.09, C130 1.39, C128 1.43", "C130": "H135 1.08, C129 1.39, C131 1.44, Mg127 2.49", "C131": "H136 1.08, C132 1.39, C130 1.44, Mg127 2.53", "C132": "H137 1.08, C131 1.39, C128 1.44"}, "hirshfeld_charges_e": {"O115": -0.47, "O121": -0.23, "H124": 0.09, "Mg127": 0.48, "C128": -0.08, "C129": -0.04, "C130": -0.07, "C131": -0.08, "C132": -0.05}, "gap_eV": {"r²SCAN+rVV10": 3.68, "HSE06-D3(BJ)": 4.43}, "dipole_e_Å": 0.25, "other_bonds_since_the_reactants": "Hf108–C142, H118–O121 and O121–Mg127 formed, and O115–H118, Mg127–C138, Mg127–C141 and Mg127–C142 parted"}, {"state": "the path's end", "is": "a minimum", "energy_eV": -2.0, "lengths_Å": {"H124–C128": 1.1, "Mg127–O115": 1.91, "O121–H124": 2.45, "Mg127–C128": 3.55, "Mg127–C129": 4.18, "Mg127–C130": 3.86, "Mg127–C131": 2.87, "Mg127–C132": 2.62}, "bonded_neighbours_Å": {"O115": "Mg127 1.91, Hf92 2.04, Hf108 2.09", "O121": "H118 0.96, Mg127 1.98, Hf97 2.14", "H124": "C128 1.10", "Mg127": "O115 1.91, O121 1.98, C140 2.31, C139 2.39, C132 2.62, C141 2.64", "C128": "H124 1.10, H133 1.10, C129 1.49, C132 1.50", "C129": "H134 1.08, C130 1.35, C128 1.49", "C130": "H135 1.08, C129 1.35, C131 1.46", "C131": "H136 1.09, C132 1.36, C130 1.46", "C132": "H137 1.08, C131 1.36, C128 1.50, Mg127 2.62"}, "hirshfeld_charges_e": {"O115": -0.47, "O121": -0.35, "H124": 0.06, "Mg127": 0.47, "C128": -0.06, "C129": -0.01, "C130": -0.05, "C131": -0.02, "C132": -0.04}, "gap_eV": {"r²SCAN+rVV10": 3.43, "HSE06-D3(BJ)": 4.28}, "dipole_e_Å": 0.47, "other_bonds_since_the_reactants": "Hf108–C142, H118–O121 and O121–Mg127 formed, and O115–H118 and Mg127–C142 parted"}, {"state": "the surface after the step", "is": "a minimum", "lengths_Å": {"Mg127–O115": 1.95}, "stiff_vibrations_per_cm": [3807], "bonded_neighbours_Å": {"O115": "Mg127 1.95, Hf92 2.00, Hf108 2.09", "O121": "H118 0.96, Mg127 1.92, Hf97 2.12", "Mg127": "O121 1.92, O115 1.95, O95 2.29, C140 2.33, C139 2.37, C141 2.39, C142 2.46, C138 2.48"}, "hirshfeld_charges_e": {"O115": -0.47, "O121": -0.35, "Mg127": 0.44}, "gap_eV": {"r²SCAN+rVV10": 3.72, "HSE06-D3(BJ)": 4.5}, "band_edges_from_the_vacuum_eV": {"r²SCAN+rVV10": {"highest_filled": -5.83, "lowest_empty": -2.11}, "HSE06-D3(BJ)": {"highest_filled": -6.26, "lowest_empty": -1.76}}, "dipole_e_Å": 0.05, "other_bonds_since_the_reactants": "O95–Mg127, Hf108–C142, H118–O121 and O121–Mg127 formed, and O115–H118 parted"}, {"state": "the leaving gas", "is": "a molecule of C₅H₆", "lengths_Å": {"H124–C128": 1.1}, "bonded_neighbours_Å": {"H124": "C128 1.10", "C128": "H124 1.10, H133 1.10, C129 1.49, C132 1.50", "C129": "H134 1.08, C130 1.35, C128 1.49", "C130": "H135 1.08, C129 1.35, C131 1.46", "C131": "H136 1.08, C132 1.35, C130 1.46", "C132": "H137 1.08, C131 1.35, C128 1.50"}, "hirshfeld_charges_e": {"H124": 0.06, "C128": -0.07, "C129": -0.05, "C130": -0.06, "C131": -0.06, "C132": -0.05}, "homo_lumo_gap_eV": {"r²SCAN+rVV10": 4.14, "HSE06-D3(BJ)": 4.99}}]}, "structures": {"about": "Positions in Å of the reacting groups and the atoms that hold them, with the vacuum along +z. The slab is periodic in its plane, so two bonded atoms may be printed a cell apart. The minima and saddles are r²SCAN+rVV10's.", "the path's start": "Hf92 7.68 5.36 14.51; Hf97 8.27 9.32 14.65; Hf100 10.73 6.87 14.89; Hf108 5.04 7.14 15.21; O115 6.78 6.34 16.05; H118 7.53 9.49 17.46; O121 8.17 8.92 17.00; H124 9.04 8.97 17.50; Mg127 7.53 6.95 17.68; C128 10.96 8.14 18.21; C129 10.76 6.84 17.71; C130 9.70 6.25 18.45; C131 9.24 7.20 19.39; C132 10.01 8.39 19.21; H133 11.72 8.83 17.86; H134 11.52 6.26 17.17; H135 9.42 5.19 18.42; H136 8.53 7.02 20.18; H137 9.91 9.29 19.80; C138 4.84 6.02 18.37; C139 5.85 6.44 19.25; C140 5.94 7.87 19.16; C141 4.99 8.30 18.23; C142 4.31 7.16 17.72; H143 4.55 4.99 18.19; H144 6.39 5.80 19.93; H145 6.55 8.50 19.80; H146 4.75 9.33 17.99; H147 3.35 7.21 17.21", "the saddle": "Hf92 7.68 5.37 14.53; Hf97 8.27 9.31 14.70; Hf100 10.75 6.87 14.81; Hf108 5.03 7.14 15.21; O115 6.78 6.37 16.06; H118 7.61 9.66 17.36; O121 8.17 8.97 16.96; H124 9.25 8.92 17.62; Mg127 7.44 7.15 17.67; C128 10.32 8.59 18.47; C129 10.48 7.26 17.96; C130 9.61 6.42 18.65; C131 8.97 7.19 19.68; C132 9.44 8.49 19.60; H133 11.04 9.39 18.31; H134 11.26 6.95 17.27; H135 9.52 5.35 18.50; H136 8.28 6.80 20.42; H137 9.12 9.32 20.23; C138 4.74 5.98 18.31; C139 5.72 6.38 19.22; C140 5.80 7.82 19.18; C141 4.89 8.27 18.23; C142 4.23 7.14 17.66; H143 4.48 4.96 18.08; H144 6.26 5.72 19.89; H145 6.39 8.44 19.85; H146 4.65 9.30 18.00; H147 3.28 7.20 17.14", "the path's end": "Hf92 7.69 5.38 14.53; Hf97 8.27 9.31 14.75; Hf100 10.76 6.88 14.85; Hf108 5.04 7.14 15.16; O115 6.78 6.40 16.04; H118 7.44 9.86 17.16; O121 8.02 9.14 16.87; H124 10.09 9.28 18.18; Mg127 7.29 7.43 17.56; C128 10.48 8.44 18.76; C129 11.44 7.61 17.98; C130 10.98 6.35 17.89; C131 9.70 6.26 18.59; C132 9.40 7.46 19.12; H133 10.96 8.87 19.65; H134 12.36 8.01 17.56; H135 11.53 5.52 17.45; H136 9.13 5.34 18.71; H137 8.59 7.69 19.80; C138 5.02 6.15 18.49; C139 5.96 6.67 19.40; C140 5.92 8.10 19.30; C141 4.97 8.44 18.32; C142 4.41 7.23 17.81; H143 4.85 5.10 18.31; H144 6.56 6.10 20.09; H145 6.45 8.81 19.92; H146 4.65 9.43 18.04; H147 3.49 7.17 17.24"}, "notes_on_the_results": {"doubts": ["The path's start lies 0.73 eV above the adsorbed complex. No path up to it was converged, so a higher saddle may lie there. Or a much easier way may start from that complex.", "By the path's start, O115–H118 parted too. The equation doesn't show that, and the energies include it.", "Another proposed path, which might be lower, came to nothing in DFT. What stays took another site.", "The path starts where Mg127–C128, Mg127–C129, Mg127–C132 and Mg127–C142 parted already. No path up to there was converged, so a higher saddle may come first."]}, "run_times": ["search for the step's paths with the learned potential PET-MAD and D3(BJ) (147 atoms): 9,951 s on 16 vCPUs (AMD EPYC).", "first guesses at the step's saddles with the learned potential PET-MAD and D3(BJ) (147 atoms): 835 s on 16 vCPUs (AMD EPYC).", "searches for saddles and their ends with a learned potential, and not DFT, 3 runs (147 atoms): 22 to 589 s each on one shared H100.", "turning groups about their bonds, with no energies: 4 s on 4 vCPUs (AMD EPYC).", "relaxations with a learned potential, and not DFT, 2 runs (136 to 147 atoms): 47 to 57 s each on one shared H100.", "checks of the proposed structures with the learned potential PET-MAD and D3(BJ), 2 runs (147 atoms): 99 to 732 s each on 8 vCPUs (AMD EPYC).", "r²SCAN+rVV10 relaxation in VASP, with the learned potential PET-MAD choosing the steps (126 atoms): 1,140 s on 16 vCPUs (Intel Xeon).", "r²SCAN+rVV10 single point in VASP, after a rough start in RPBE, 16 runs (126 to 147 atoms): 337 to 1,508 s each on 32 vCPUs (AMD EPYC, Intel Xeon).", "r²SCAN+rVV10 relaxation of a molecule in VASP, with the learned potential PET-MAD choosing the steps, 4 runs (11 to 21 atoms): 146 to 1,974 s each on 8 vCPUs (AMD EPYC).", "r²SCAN+rVV10 single point of a molecule in VASP, after a rough start in RPBE, 3 runs (11 to 21 atoms): 115 to 213 s each on 8 vCPUs (AMD EPYC).", "r²SCAN+rVV10 search for saddles and their ends in VASP, with the learned potential PET-MAD choosing the steps, 3 runs (147 atoms): 11,229 to 55,982 s each on 32 vCPUs (AMD EPYC).", "r²SCAN+rVV10 relaxation in VASP, with the learned potential PET-MAD choosing the steps, 12 runs (126 to 147 atoms): 792 to 2,119 s each on 32 vCPUs (AMD EPYC, Intel Xeon).", "search for the lowest product with the learned potential PET-MAD and D3(BJ) (147 atoms): 844 s on 16 vCPUs (AMD EPYC).", "relaxations with the learned potential PET-MAD and D3(BJ) (136 atoms): 93 s on 16 vCPUs (AMD EPYC).", "rev-vdW-DF2 single point of a molecule in VASP, after a rough start in RPBE, 2 runs (11 to 21 atoms): 155 to 161 s each on 8 vCPUs (Intel Xeon).", "RPBE single point of a molecule in VASP, after a rough start in RPBE, 2 runs (11 to 21 atoms): 50 to 73 s each on 8 vCPUs (AMD EPYC, Intel Xeon).", "HSE06-D3(BJ) single point of a molecule in VASP, after a rough start in RPBE, 2 runs (11 to 21 atoms): 51 to 111 s each on 8 vCPUs (Intel Xeon).", "rev-vdW-DF2 single point in VASP, after a rough start in RPBE, 5 runs (126 to 147 atoms): 475 to 1,661 s each on 16 vCPUs (AMD EPYC, Intel Xeon).", "RPBE single point in VASP, after a rough start in RPBE, 5 runs (126 to 147 atoms): 352 to 1,626 s each on 16 vCPUs (AMD EPYC, Intel Xeon).", "HSE06-D3(BJ) single point in VASP, after a rough start in RPBE, 5 runs (126 to 147 atoms): 1,432 to 4,817 s each on 32 vCPUs (AMD EPYC, Intel Xeon).", "r²SCAN+rVV10 force constants by finite differences in VASP, 5 runs (126 to 147 atoms): 5,608 to 16,579 s each on 32 vCPUs (AMD EPYC, Intel Xeon).", "r²SCAN+rVV10 force constants by finite differences in VASP, 2 runs (11 to 21 atoms): 2,359 to 4,943 s each on 8 vCPUs (AMD EPYC)."]}